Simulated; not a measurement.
{"formula": "YIn(AsO4)2", "space_group": "I-4m2", "property": "Bader charges", "method": {"name": "r²SCAN, with Bader's analysis of the density", "program": "our DFT code", "known_error": "In our tests on over 100 crystals, our DFT code's and VASP's mean charges of an element differed by 0.01 e in the median, and by about 0.3 e at most, in perchlorates, where our DFT code's match a calculation with all the electrons."}, "notes": ["A Bader charge is not an oxidation state: in a salt it's usually smaller, and in an alloy it also counts how the atoms share the space.", "Our own script averages the atoms' charges, and gives any maximum of the density on a bond between two like atoms of a non-metal or metalloid to those atoms.", "The remaining notes are on the crystal's structure and ground state.", "The gap in r²SCAN is typically 20 to 30% too narrow, by our tests."], "structure": {"cell": {"a": 6.975, "c": 6.228}, "sites": [["Y", "2a", 0, 0, 0], ["In", "2c", 0, 0.5, 0.25], ["As", "2b", 0, 0, 0.5], ["As", "2d", 0, 0.5, 0.75], ["O", "8i", 0.1842, 0, 0.6769], ["O", "8i", 0.3198, 0, 0.0698]], "relaxed_in": "r²SCAN", "starting_structure": "a calculated one, made by putting other elements into a structure from the Materials Project or the Crystallography Open Database and relaxing it with the learned potential PET-OMat"}, "values": {"mean_charges_e": {"Y": 2.33, "In": 2.13, "As": 2.83, "O": -1.27}, "mean_basin_volumes_Å3": {"Y": 11.6, "In": 11.2, "As": 7.7, "O": 14.2}}, "ground_state": {"method": "r²SCAN", "program": "our DFT code", "energy_above_hull_meV_per_atom": 27, "magnetic_order": "none"}, "run_times": {"this_property": ["Our DFT code, r²SCAN single point with Bader charges (12 atoms, 256 k-points): 15 s on 4 vCPUs (AMD EPYC)."]}}